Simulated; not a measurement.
{"formula": "V5Se4", "space_group": "C2/m", "property": "barrier to an atom's migration", "of": {"atom": "Se", "mechanism": "vacancy", "path": "the easiest that leads in all three directions"}, "method": {"name": "r²SCAN in a supercell, on paths from nudged elastic bands in the learned potential PET-OMat", "program": "The DFT code, with UPET 0.3.1 and ASE 3.30 for the paths", "known_error": ""}, "notes": ["The barrier is the least energy, above the lowest form of one isolated vacancy, at which the hops that were found join into one network in three directions. The energy to make the vacancy, its binding to other defects, and zero-point motion are left out.", "The supercell has 54 atoms and repeats every 9.0 Å, with the crystal's lattice held. The vacancy is neutral, since the crystal comes out as a metal. If the real one has a gap, its vacancy may be charged, and have another barrier.", "The potential's own figures come from structures that the learned potential PET-OMat relaxed and DFT didn't. The potential was trained on PBE.", "The limiting hop is that of DFT's path, and needn't be the one that sets the potential's own barrier.", "An element's sites are numbered in the order in which the structure lists them.", "The search follows a limited number of forms and hops, and can miss a lower path.", "Fixed settings of the search for hops, unless a run says otherwise: BFGS relaxes the defect's forms to 0.015 eV/Å or for 150 steps, whichever comes first. Each hop is first relaxed halfway along, in up to 5 of the roomiest ways past the atoms in between. Only hops that may bear on a barrier, and a few more, get a band, by one of those ways. Another way gets one only if its middle lies below that band's top, so a lower way can be missed. A band starts with 5 to 9 images between its ends, and has springs of 1 eV/Å² and the improved tangent. FIRE moves it to 0.3 eV/Å or for 25 steps, and then, with its top image climbing and looser limits for the others, to 0.04 eV/Å or for 80 steps. A band that passes a resting place is split there. A top image that hasn't settled is then moved on its own, by BFGS. A hop is given up if its ends relax to other places, if over 0.12 eV/Å is left on its top image, or if an atom jumps over 2.2 Å between images. In a larger cell BFGS relaxes each form and saddle to 0.01 eV/Å or for 110 steps, with a saddle kept from moving along its unstable mode, or along its band if none is found. It counts as lost there if its fastest atom's distance to one of its 4 nearest neighbours changes by over 0.3 Å. Any band still running 120 minutes into the search is stopped, and so is any relaxation at 180 minutes.", "Fixed settings of the denser bands in PET-OMat: up to 12 hops that still have no saddle, and may decide the easiest path or the barrier that was asked for, get such bands from two starts, and keep the lower. Those have 7 to 35 images between their ends, whatever number the run has set, and springs of 5 eV/Å². FIRE moves them whole for up to 250 steps, and only then do their top images climb, by BFGS. They are given up 220 minutes into the search, and in this potential the search's other two limits on time are 180 minutes longer than usual.", "Fixed settings of DFT's correction of a hop: it takes up to 10 quasi-Newton steps, which start from the potential's force constants and move no atom over 0.2 Å. They end once the next is predicted to change the energy by under 0.02 eV, or 0.06 after the last that is allowed, and that change is added. A saddle whose first forces reach 0.15 eV/Å (rms) is also tested by a step off it, if any step is left.", "The remaining notes are on the crystal's structure and ground state.", "r²SCAN can give a metal moments that are too large, or that the real one lacks, and can choose the wrong order.", "r²SCAN's large moments on V made several metals' volumes over 5% too large in our tests."], "caution": "Some of these results are doubtful; see the notes after them.", "values": {"barrier_in_all_three_directions_eV": 3.71, "hops_calculated_in_DFT": [{"between": "Se2 and Se1", "length_Å": 3.76, "saddle_above_the_lowest_form_eV": 2.7}, {"between": "Se2 and Se1", "length_Å": 3.68, "saddle_above_the_lowest_form_eV": 3.13}, {"between": "Se2 and Se1", "length_Å": 3.57, "direction": "in the ac plane", "saddle_above_the_lowest_form_eV": 3.53}, {"between": "Se2 and Se2", "length_Å": 3.75, "saddle_above_the_lowest_form_eV": 3.71}, {"between": "Se2 and Se1", "length_Å": 3.72, "direction": "in the ac plane", "saddle_above_the_lowest_form_eV": 3.87}], "energy_above_the_lowest_form_eV": {"Se2": 0.0, "Se1": 0.1}, "neighbours_of_the_moving_atom": {"at_the_limiting_saddle": "2 V at 2.29 Å, 2 more V at 3.18 Å and 4 Se at 3.23 to 3.36 Å", "nearest_other_atom_there": "V at 3.36 Å", "nearest_V_there_had_they_not_moved": "1.89 Å", "nearest_V_when_it_is_on_its_lattice_site": "6 at 2.57 to 2.67 Å"}, "by_the_learned_potential_alone": {"barrier_in_all_three_directions_without_size_correction_eV": 2.27, "energies_along_the_limiting_hop_without_size_correction_eV": [0.0, 0.24, 0.88, 1.86, 2.37, 1.9, 0.94, 0.27, 0.02], "limiting_hop_bows_by_Å": 0.1}}, "structure": {"cell": {"a": 12.832, "b": 3.817, "c": 9.035, "beta": 131.63}, "sites": [["V", "2a", 0, 0, 0], ["V", "4i", 0.3078, 0, 0.6912], ["V", "4i", 0.4053, 0, 0.0727], ["Se", "4i", 0.0652, 0, 0.339], ["Se", "4i", 0.2628, 0, 0.1903]], "relaxed_in": "r²SCAN", "starting_structure": "a calculated one from the Materials Project"}, "ground_state": {"method": "r²SCAN", "program": "dft", "energy_above_hull_meV_per_atom": 63, "magnetic_order": "antiferromagnetic"}, "notes_on_the_results": {"notes": ["As the potential relaxes it in this supercell, without DFT, the vacancy is lowest at Se2. It is 0.06 eV higher at Se1.", "The barrier isn't corrected for the strain between the defect and its periodic copies, which is often worth 0.1 eV. The potential's correction, from a cell of 324 atoms (17.7 Å), wasn't applied, since the potential misses r²SCAN's energy for a form or saddle here by over 0.2 eV. The potential's own barrier is about the same in both cells, at 2.27 and 2.27 eV.", "The supercell's net moment is 0.0 μB with the vacancy at rest, and 0.0 at the saddle. Each was started from one pattern of spins, and other states of the spins or orbitals, which weren't searched, could shift the barrier.", "On the potential's vacancy and saddle, r²SCAN found forces of 0.34 eV/Å (rms). Relaxing them in r²SCAN moved atoms by up to 0.14 Å. That took 4 steps for the vacancy and 4 steps for the saddle.", "Of 14 candidate hops, the potential has a finished band for 8. The search dropped 2 of the 14 beforehand, for lying over about 5 eV halfway or for sliding to another resting place. With no correction for the cell's size, it has the limiting hop's top at 2.37 eV. The lowest hops that this calculation left to the potential are one from Se1 to Se1, of 3.82 Å along b, with its top at 1.65 eV; one from Se2 to Se2, of 3.82 Å along b, at 2.07 eV; one from Se1 to Se1, of 4.03 Å, at 2.77 eV. Those with no finished band include one from Se2 to Se1, of 5.23 Å, whose roughly relaxed middle lies at 3.38 eV.", "No barrier is given for the easiest path, since DFT didn't settle the saddle in 10 steps from the learned potential's structure.", "To the potential this lattice is stretched, with a mean tension of 2.7 GPa, which can shift its own values. PET-OMat takes no spins as input, and learned mostly from parallel ones.", "In the supercell the potential has 1.65 eV for the saddle that limits its own easiest path, and on the same structures, with no atom moved, a second potential, MACE-MPA-0, has 1.41 eV.", "The remaining notes are on the crystal's structure and ground state.", "The crystal's relaxation began in space group I4/m with 9 atoms in the primitive cell, and didn't keep that symmetry.", "The ground state's bands, in r²SCAN, touch or overlap only slightly, and that functional can close a real gap."]}, "run_times": {"this_property": ["The learned potential PET-OMat, relaxations and nudged elastic bands for a vacancy's hops, then single points of the smaller cell in MACE-MPA-0 (53 atoms, at least 8 paths, minima and saddles relaxed again with 323 atoms): 6.2 min on 16 vCPUs (AMD EPYC).", "The learned potential PET-OMat, finite-difference Hessian to precondition DFT's steps, 7 runs (53 atoms): 22 to 40 s each on 4 vCPUs (AMD EPYC), summing to 3.3 min.", "r²SCAN single point, 47 runs (53 atoms, 60 k-points, spin-polarised): 2.1 to 7.7 min each on 16 vCPUs (AMD EPYC), summing to 3.1 h.", "Together these used 52 vCPU-hours."]}}